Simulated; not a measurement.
{"material": "amorphous Zn₅₈In₄₂ oxide", "family": "amorphous oxide semiconductors", "design": {"base": "In", "second": "Zn", "second_percent": 58, "third": null, "third_percent": 0, "fourth": null, "fourth_percent": 0}, "nominal_atomic_percent": {"In": 19.0, "O": 54.75, "Zn": 26.24}, "method": "One cell of this glass, which learned potentials quenched from the melt and DFT then relaxed. One cell's values scatter about the glass's. Springs kept the hot anions from pairing. So fast a quench leaves more disorder than a real glass has, and the composition may really crystallise or unmix. VASP then calculated the cells in r²SCAN+rVV10 at one k-point, without spin. A cell counts as relaxed if no force is over 0.15 eV/Å. A learned potential proposes how the ions follow a strain or a field, and directions in which it slides are pinned. That can leave one cell's modulus a fifth too high. The moduli are Voigt's averages, an upper bound. Neighbours are counted within 1.32 times the cation's usual distance to its three nearest anions, and their means are over the cations. The mean bond length averages each kind of bond's median. The formation energy is from the elements' crystals and molecules, whose runs had their own cutoff and k-meshes, with no correction. The electrons' responses are plain r²SCAN's. ε∞ is from our DFT code, by perturbation theory on a 3×3×3 mesh, with the cells as VASP had relaxed them. The ions' part of κ is VASP's, with Born charges from a finite field at one k-point. The spectrum is VASP's, of independent electrons on a 3×3×3 mesh, with the empty bands raised by HSE06's shift. Tauc's line is fitted where α is 30,000 to 200,000 per cm, and no gap is given where it ends well below the cells' lowest transitions. The index is at 633 nm, from our DFT code's ε∞, with that spectrum's dispersion.", "check_against_measurements": {"summary": "Against measurements on dense films and bulk glasses of oxides and oxynitrides, this method's mean error, and its root-mean-square error in a change, were: density 1% low and 5% (45 cases); Young's modulus 18% low and 21% (29 cases); index 1% high and 3% (34 cases); dielectric constant κ 3% low and 37% (76 cases); Tauc gap 13% low and 23% (31 cases, and 1 with no value). Over amorphous materials of all sorts, they were 1% high and 2% for 50 bond lengths, and 1% high and 13% for 53 coordination numbers. No formation energy or thermal conductivity was compared. Those cases had ε∞ from VASP's finite field at one k-point, so the index and κ with our DFT code's ε∞ haven't been compared with measurements.", "properties": {"density": {"bar": "met", "least_change_taken_as_resolved": "12%"}, "Young's modulus": {"bar": "missed, with an error in a change of 21% (23% among films), against a bar of 11% and 64% for predicting no change", "least_change_taken_as_resolved": "26%"}, "refractive index": {"bar": "missed, with an error in a change of 4.1% among films, against a bar of 3.5% and 19% for predicting no change", "least_change_taken_as_resolved": "7%"}, "dielectric constant κ": {"bar": "missed, with an error in a change of 37% (45% among films), against a bar of 15% and 90% for predicting no change", "least_change_taken_as_resolved": "57%"}, "mean bond length": {"bar": "missed, with an error in a change of 2.7% among films, against a bar of 2% and 22% for predicting no change", "least_change_taken_as_resolved": "4%"}, "mean coordination number": {"bar": "missed, with an error in a change of 13% (15% among films), against a bar of 10% and 69% for predicting no change", "least_change_taken_as_resolved": "17%"}}}, "atoms_in_the_cell": {"In": 20, "O": 57, "Zn": 27}, "density_g_per_cm3": 6.305, "youngs_modulus_gpa": 111.757, "mean_coordination": 4.83, "mean_bond_length_angstrom": 2.073, "formation_energy_ev_per_atom": -1.652, "static_dielectric_constant": 14.596, "refractive_index": 2.221, "bulk_modulus_gpa": 117.46, "shear_modulus_gpa": 41.656, "electronic_dielectric_constant": 4.539, "hse06_gap_between_levels_at_gamma_ev": 2.171, "failures": [], "structure_from_the_learned_potential": {"cubic_cell_side_angstrom": 10.976, "positions_angstrom": {"In": [[0.716, 2.426, 1.203], [9.077, 7.683, 7.417], [9.566, 7.3, 10.43], [0.057, 4.436, 9.714], [6.986, 10.873, 2.636], [3.341, 1.33, 3.467], [6.162, 7.308, 9.551], [5.299, 2.04, 8.218], [10.421, 1.534, 7.853], [1.701, 7.301, 1.2], [10.812, 3.567, 4.803], [3.381, 4.963, 9.614], [6.665, 8.245, 5.338], [8.194, 5.597, 4.8], [8.261, 2.162, 10.568], [10.901, 9.948, 2.214], [2.618, 6.138, 4.028], [7.525, 2.385, 5.716], [2.462, 4.12, 6.643], [8.253, 4.605, 7.949]], "O": [[7.168, 7.103, 3.7], [1.591, 3.024, 10.206], [2.044, 10.572, 2.803], [0.378, 7.999, 2.913], [6.297, 0.801, 6.785], [3.679, 0.556, 10.783], [9.081, 1.013, 6.386], [6.118, 6.723, 0.675], [2.522, 8.512, 8.095], [3.351, 6.587, 0.032], [1.646, 5.266, 8.352], [3.273, 7.813, 2.684], [6.797, 9.572, 0.962], [9.7, 5.906, 8.679], [8.964, 6.535, 1.319], [2.278, 7.797, 5.274], [7.22, 6.369, 6.632], [9.07, 3.918, 6.007], [4.018, 5.532, 5.9], [8.013, 8.21, 9.301], [10.042, 3.51, 0.462], [1.284, 4.961, 5.16], [6.855, 5.261, 9.387], [8.735, 0.369, 9.282], [0.299, 9.816, 5.71], [5.007, 8.818, 6.52], [10.733, 8.496, 8.559], [5.258, 1.429, 2.373], [3.533, 2.73, 5.118], [5.014, 9.143, 9.578], [0.968, 2.418, 6.55], [4.404, 3.991, 0.22], [9.943, 9.166, 0.405], [3.372, 10.919, 5.073], [7.314, 3.556, 1.101], [0.498, 0.416, 0.709], [6.15, 1.533, 10.096], [6.669, 4.002, 4.403], [9.441, 3.073, 8.899], [0.864, 0.259, 8.685], [3.579, 0.721, 7.912], [8.423, 0.842, 1.196], [1.845, 9.046, 0.01], [1.456, 5.456, 2.258], [8.137, 9.327, 6.439], [4.519, 6.467, 8.453], [0.5, 6.405, 10.596], [9.591, 4.793, 3.417], [6.028, 9.835, 4.102], [0.001, 2.208, 3.243], [2.687, 2.488, 1.892], [3.823, 3.512, 8.156], [6.541, 3.509, 7.265], [9.239, 10.36, 3.386], [7.664, 1.591, 3.798], [9.751, 6.98, 5.557], [4.238, 5.187, 2.992]], "Zn": [[4.144, 9.845, 7.955], [8.367, 10.171, 10.839], [4.781, 4.187, 4.599], [3.053, 4.375, 1.688], [5.21, 10.693, 5.602], [0.232, 10.026, 10.119], [9.485, 10.363, 5.3], [7.379, 7.651, 1.857], [10.511, 6.298, 2.682], [5.538, 5.267, 7.251], [6.587, 2.901, 2.776], [2.788, 9.25, 4.043], [5.521, 10.635, 10.694], [2.397, 1.393, 9.422], [7.84, 10.842, 7.648], [4.552, 2.106, 0.623], [4.618, 6.809, 1.801], [2.44, 10.671, 0.934], [0.309, 7.976, 5.04], [9.354, 1.362, 2.876], [3.298, 8.243, 9.94], [1.025, 9.639, 7.427], [6.197, 4.796, 0.155], [8.881, 4.573, 1.592], [3.607, 7.386, 6.759], [1.06, 7.073, 8.678], [2.531, 1.224, 6.286]]}}, "structure_relaxed_by_dft": {"cubic_cell_side_angstrom": 10.942, "positions_angstrom": {"In": [[0.723, 2.428, 1.2], [9.04, 7.668, 7.393], [9.534, 7.27, 10.402], [0.06, 4.427, 9.679], [6.968, 10.835, 2.625], [3.313, 1.319, 3.461], [6.149, 7.285, 9.514], [5.278, 2.036, 8.202], [10.375, 1.515, 7.839], [1.692, 7.281, 1.202], [10.774, 3.54, 4.793], [3.352, 4.945, 9.589], [6.624, 8.214, 5.318], [8.164, 5.575, 4.784], [8.24, 2.153, 10.534], [10.861, 9.922, 2.201], [2.614, 6.122, 4.022], [7.498, 2.372, 5.698], [2.439, 4.104, 6.622], [8.23, 4.598, 7.921]], "O": [[7.135, 7.068, 3.686], [1.612, 3.039, 10.174], [2.022, 10.548, 2.798], [0.38, 7.977, 2.903], [6.267, 0.8, 6.766], [3.682, 0.547, 10.744], [9.046, 1.012, 6.36], [6.109, 6.715, 0.667], [2.514, 8.484, 8.078], [3.343, 6.559, 0.048], [1.633, 5.25, 8.311], [3.265, 7.802, 2.685], [6.775, 9.531, 0.96], [9.683, 5.904, 8.638], [8.949, 6.505, 1.323], [2.254, 7.765, 5.275], [7.192, 6.352, 6.623], [9.039, 3.908, 5.997], [3.993, 5.519, 5.87], [7.988, 8.214, 9.277], [10.017, 3.498, 0.459], [1.269, 4.945, 5.136], [6.88, 5.257, 9.382], [8.731, 0.371, 9.24], [0.308, 9.815, 5.668], [4.979, 8.786, 6.492], [10.694, 8.492, 8.515], [5.233, 1.404, 2.382], [3.51, 2.718, 5.102], [5.01, 9.112, 9.541], [0.949, 2.413, 6.538], [4.395, 3.971, 0.202], [9.917, 9.124, 0.408], [3.344, 10.877, 5.073], [7.283, 3.526, 1.094], [0.497, 0.426, 0.692], [6.146, 1.525, 10.065], [6.648, 3.987, 4.401], [9.416, 3.071, 8.873], [0.875, 0.261, 8.646], [3.569, 0.731, 7.892], [8.401, 0.832, 1.186], [1.839, 9.021, 0.012], [1.446, 5.431, 2.254], [8.103, 9.296, 6.41], [4.506, 6.434, 8.437], [0.506, 6.385, 10.559], [9.551, 4.754, 3.408], [5.996, 9.798, 4.078], [0.03, 2.177, 3.24], [2.685, 2.479, 1.886], [3.829, 3.526, 8.115], [6.526, 3.489, 7.256], [9.189, 10.306, 3.361], [7.65, 1.584, 3.785], [9.711, 6.96, 5.533], [4.235, 5.176, 2.976]], "Zn": [[4.133, 9.825, 7.924], [8.341, 10.119, 10.787], [4.764, 4.169, 4.582], [3.055, 4.362, 1.67], [5.191, 10.675, 5.574], [0.228, 9.997, 10.075], [9.448, 10.338, 5.271], [7.373, 7.64, 1.852], [10.481, 6.266, 2.694], [5.503, 5.226, 7.229], [6.552, 2.891, 2.77], [2.764, 9.226, 4.048], [5.518, 10.592, 10.668], [2.387, 1.385, 9.402], [7.804, 10.797, 7.623], [4.551, 2.095, 0.626], [4.615, 6.804, 1.798], [2.442, 10.638, 0.934], [0.297, 7.957, 5.02], [9.335, 1.363, 2.855], [3.298, 8.224, 9.918], [1.036, 9.609, 7.384], [6.175, 4.788, 0.168], [8.842, 4.551, 1.585], [3.59, 7.353, 6.748], [1.051, 7.059, 8.64], [2.495, 1.209, 6.279]]}}, "run_times": ["r²SCAN response to a field in our DFT code, 4 runs (97 to 104 atoms): 32 to 43 s each on one H100."]}